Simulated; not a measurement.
{"formula": "Ba6CmO8", "space_group": "Fm-3m", "property": "band gap", "method": {"name": "HSE06, without phonons or spin–orbit coupling, but for the values that name the coupling", "program": "dft", "known_error": "We have no test on such magnets, and in our tests on four magnetic dioxides of actinides HSE06 missed the measured gap by 0.3 eV on average."}, "notes": ["The least direct gap is taken within one spin.", "HSE06's band edges were sought on its k-mesh, at points where the ground state's bands lie at or near their edges, and where its own levels pointed to a narrower gap. So a place that symmetry doesn't fix is usually taken from those bands, and is only rough.", "That is with the moments along c, and is only an estimate, since a magnet's band edges may be other states in the two methods.", "Coordinates of k are in the reciprocal axes of the conventional cell.", "The remaining notes are on the crystal's structure and ground state.", "Nearly all the compounds of Cm from which the hull is built are copies of like elements' compounds, so a missing competing phase is likelier than usual.", "A partly filled 5f shell has several states in r²SCAN, and a calculation can end in one that is up to 0.1 eV per atom above the lowest, with another gap and another ranking of the magnetic orders.", "The ground state's moments on curium are the spins alone, without the orbital moments that spin–orbit coupling brings. The real moments on curium, and their order, may be quite different, or they may vanish.", "r²SCAN puts the filled 5f levels of curium too high and the empty ones too low, so the real gap may be much wider than r²SCAN's, as it was by 1.5 to 2 eV in our tests of three dioxides.", "r²SCAN can choose the wrong magnetic order, or give one to a crystal that really has none."], "caution": "The crystal's structure or ground state is in some doubt; see the notes after the results.", "structure": {"cell": {"a": 10.901}, "sites": [["Ba", "24d", 0, 0.25, 0.25], ["Cm", "4a", 0, 0, 0], ["O", "8c", 0.25, 0.25, 0.25], ["O", "24e", 0.2087, 0, 0]], "relaxed_in": "r²SCAN", "starting_structure": "a guess, made by putting other elements into another crystal's structure, with its cell estimated from like compounds, by learned potentials and a fit to DFT's volumes"}, "values": {"band_gap_eV": 1.4, "gap_type": "indirect", "valence_top_at": "near k = (0.29, 0.29, 0)", "conduction_bottom_at": "X", "least_direct_gap_eV": 1.55, "least_direct_gap_at": "X", "band_gap_with_spin_orbit_eV": 1.47}, "ground_state": {"method": "r²SCAN", "program": "dft", "energy_above_hull_meV_per_atom": 41, "band_gap_eV": 0.24, "band_gap_with_spin_orbit_eV": 0.31, "magnetic_order": "ferromagnetic"}, "notes_on_the_results": {"notes": ["Both edges belong to the majority spin.", "The gap with spin–orbit coupling is HSE06's, plus the 0.07 eV that the coupling adds to the gap in r²SCAN on this structure.", "The coupling changes the ground state's gap by at most a third, and on average narrows its direct gaps by under a third of the least one, so the bands are taken not to be inverted by it.", "The remaining notes are on the crystal's structure and ground state.", "A distortion to a lower symmetry strains the crystal by up to 1.2% and shifts atoms by up to 0.08 Å, which is averaged out in the structure that is given."]}, "run_times": {"this_property": ["HSE06 single point with band energies, 2 runs (15 atoms, 3×3×3 k-mesh, bands at 6 k-points, spin-polarised): 3.4 to 4.2 min each on 16 vCPUs (Intel Xeon).", "PBEsol+U single point, 2 runs (15 atoms, 2×2×2 k-mesh, spin-polarised): 9 to 11 s each on 4 vCPUs (Intel Xeon).", "PBEsol+U search for the lowest filling of the orbitals (15 atoms, 2×2×2 k-mesh, spin-polarised, light settings): 8 s on 4 vCPUs (Intel Xeon).", "Together these used 2.1 vCPU-hours."]}}